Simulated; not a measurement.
{"series": "recombinative desorption, as the site changes (reaction: H* + H* → H₂(g); crystal: Si; face: (001)-2×1; cover of the other sites: H; top layers: with its top two layers of Ge)", "what_changes": "the site", "about": "These values are gathered from the members' own records, and the series may have further members that aren't given here. A pair of members is compared in the methods that have both. The methods disagree on it if two put it in opposite orders, each by more than any stated margin, and it's otherwise too close to tell if one is within that margin. Signs are counted likewise. A percentage is null where the mean size is within the margin. Agreement between methods doesn't show that they're right.", "quantities": [{"quantity": "the barrier from the lowest earlier minimum on the surface to the saddle, in eV", "methods_and_checks": ["Plane-wave PAW DFT on slabs in the DFT code, with no zero-point terms. A learned potential proposed the structures, r²SCAN+rVV10 converged them, and any other method is a single point on those. This sort of step missed our check against measurements. Against 6 measured barriers to the desorption of H₂ from Si, Ge and diamond, and of HCl and HBr from Ge, with zero-point terms added and the lowest of our mechanisms for each, r²SCAN+rVV10 was off by 0.33 eV on average (15% of their mean size), and too high in 4. On the same structures the error was 0.34 eV (15%) in HSE06-D3(BJ), 0.43 eV (19%) in rev-vdW-DF2, 0.49 eV (21%) in RPBE. Of 8 differences over 0.3 eV between those cases, r²SCAN+rVV10 had the right sign in 8, and was off by 0.63 eV (39%) on average. Most of the references rest on desorption peaks with an assumed prefactor, and are uncertain by about 15%. The largest misses, on diamond, are each for one mechanism. RPBE has no dispersion term, so can put a state that dispersion binds, as it does a large adsorbed molecule, far too high. The methods' agreement is therefore also counted without it. A value “on a cluster” is a hybrid's on the slab, corrected to the named method on a cluster that is cut from it, and so isn't independent of that hybrid's."], "members": [{"member": "at neighbouring atoms of two dimers in one row (Ge–H and Ge–H)", "r²SCAN+rVV10": 1.69, "HSE06-D3(BJ)": 1.72, "rev-vdW-DF2": 1.31, "RPBE": 1.37}, {"member": "at the two atoms of one dimer (Ge–H and Ge–H)", "note": "Its own record lists a doubt.", "r²SCAN+rVV10": 2.26, "HSE06-D3(BJ)": 2.28, "rev-vdW-DF2": 2.0, "RPBE": 2.04, "ωB97M-V on a cluster": 2.53}, {"member": "with both atoms from the first of two neighbouring top atoms that aren't dimerised (GeH–H and GeH–H)", "note": "Its own record lists a doubt.", "r²SCAN+rVV10": 1.67, "CCSD(T) on a cluster": 1.82, "HSE06-D3(BJ)": 1.73, "rev-vdW-DF2": 1.51, "RPBE": 1.57, "ωB97M-V": 1.82}, {"member": "with one atom from each of two neighbouring top atoms that aren't dimerised (GeH–H and GeH–H)", "r²SCAN+rVV10": 2.19, "HSE06-D3(BJ)": 2.14, "rev-vdW-DF2": 1.81, "RPBE": 1.82, "ωB97M-V on a cluster": 2.19}], "agreement": {"margin": 0.03, "all methods but RPBE and ωB97M-V on a cluster and CCSD(T) on a cluster": {"on_each_member's_sign": {"agree": 4, "disagree": 0}, "on_each_pair's_order": {"agree": 5, "disagree": 0, "too_close_to_tell": 1}}, "all methods": {"on_each_member's_sign": {"agree": 4, "disagree": 0}, "on_each_pair's_order": {"agree": 5, "disagree": 0, "too_close_to_tell": 1}}, "HSE06-D3(BJ) against r²SCAN+rVV10": {"on_each_member's_sign": {"agree": 4, "disagree": 0}, "on_each_pair's_order": {"agree": 5, "disagree": 0, "too_close_to_tell": 1}, "mean_difference": 0.015, "mean_absolute_difference_as_percent_of_the_mean_size": 2.0, "mean_absolute_difference_in_changes_between_members_as_percent_of_their_mean_size": 15.0}, "rev-vdW-DF2 against r²SCAN+rVV10": {"on_each_member's_sign": {"agree": 4, "disagree": 0}, "on_each_pair's_order": {"agree": 5, "disagree": 0, "too_close_to_tell": 1}, "mean_difference": -0.295, "mean_absolute_difference_as_percent_of_the_mean_size": 15.1, "mean_absolute_difference_in_changes_between_members_as_percent_of_their_mean_size": 34.4}, "RPBE against r²SCAN+rVV10": {"on_each_member's_sign": {"agree": 4, "disagree": 0}, "on_each_pair's_order": {"agree": 5, "disagree": 0, "too_close_to_tell": 1}, "mean_difference": -0.252, "mean_absolute_difference_as_percent_of_the_mean_size": 12.9, "mean_absolute_difference_in_changes_between_members_as_percent_of_their_mean_size": 40.1}, "ωB97M-V on a cluster against r²SCAN+rVV10": {"on_each_member's_sign": {"agree": 2, "disagree": 0}, "on_each_pair's_order": {"agree": 1, "disagree": 0}, "mean_difference": 0.135, "mean_absolute_difference_as_percent_of_the_mean_size": 6.1, "mean_absolute_difference_in_changes_between_members_as_percent_of_their_mean_size": 385.7}}}, {"quantity": "the largest rise on the whole way from the reactants to the products, any desorption included, in eV", "methods_and_checks": ["Plane-wave PAW DFT on slabs in the DFT code, with no zero-point terms. A learned potential proposed the structures, r²SCAN+rVV10 converged them, and any other method is a single point on those. This sort of step missed our check against measurements. Against 6 measured barriers to the desorption of H₂ from Si, Ge and diamond, and of HCl and HBr from Ge, with zero-point terms added and the lowest of our mechanisms for each, r²SCAN+rVV10 was off by 0.33 eV on average (15% of their mean size), and too high in 4. On the same structures the error was 0.34 eV (15%) in HSE06-D3(BJ), 0.43 eV (19%) in rev-vdW-DF2, 0.49 eV (21%) in RPBE. Of 8 differences over 0.3 eV between those cases, r²SCAN+rVV10 had the right sign in 8, and was off by 0.63 eV (39%) on average. Most of the references rest on desorption peaks with an assumed prefactor, and are uncertain by about 15%. The largest misses, on diamond, are each for one mechanism. RPBE has no dispersion term, so can put a state that dispersion binds, as it does a large adsorbed molecule, far too high. The methods' agreement is therefore also counted without it. A value “on a cluster” is a hybrid's on the slab, corrected to the named method on a cluster that is cut from it, and so isn't independent of that hybrid's."], "members": [{"member": "at neighbouring atoms of two dimers in one row (Ge–H and Ge–H)", "r²SCAN+rVV10": 1.72, "HSE06-D3(BJ)": 1.74, "rev-vdW-DF2": 1.38, "RPBE": 1.37, "ωB97M-V on a cluster": 1.86}, {"member": "at the two atoms of one dimer (Ge–H and Ge–H)", "note": "Its own record lists a doubt.", "r²SCAN+rVV10": 2.26, "HSE06-D3(BJ)": 2.28, "rev-vdW-DF2": 2.0, "RPBE": 2.04, "ωB97M-V on a cluster": 2.53}, {"member": "with both atoms from the first of two neighbouring top atoms that aren't dimerised (GeH–H and GeH–H)", "note": "Its own record lists a doubt.", "r²SCAN+rVV10": 1.67, "CCSD(T) on a cluster": 1.82, "HSE06-D3(BJ)": 1.73, "rev-vdW-DF2": 1.51, "RPBE": 1.57, "ωB97M-V": 1.82}, {"member": "with one atom from each of two neighbouring top atoms that aren't dimerised (GeH–H and GeH–H)", "r²SCAN+rVV10": 2.19, "HSE06-D3(BJ)": 2.14, "rev-vdW-DF2": 1.81, "RPBE": 1.82, "ωB97M-V on a cluster": 2.19}], "agreement": {"margin": 0.03, "all methods but RPBE and ωB97M-V on a cluster and CCSD(T) on a cluster": {"on_each_member's_sign": {"agree": 4, "disagree": 0}, "on_each_pair's_order": {"agree": 5, "disagree": 1}}, "all methods": {"on_each_member's_sign": {"agree": 4, "disagree": 0}, "on_each_pair's_order": {"agree": 5, "disagree": 1}}, "HSE06-D3(BJ) against r²SCAN+rVV10": {"on_each_member's_sign": {"agree": 4, "disagree": 0}, "on_each_pair's_order": {"agree": 5, "disagree": 0, "too_close_to_tell": 1}, "mean_difference": 0.0125, "mean_absolute_difference_as_percent_of_the_mean_size": 1.9, "mean_absolute_difference_in_changes_between_members_as_percent_of_their_mean_size": 14.7}, "rev-vdW-DF2 against r²SCAN+rVV10": {"on_each_member's_sign": {"agree": 4, "disagree": 0}, "on_each_pair's_order": {"agree": 5, "disagree": 1}, "mean_difference": -0.285, "mean_absolute_difference_as_percent_of_the_mean_size": 14.5, "mean_absolute_difference_in_changes_between_members_as_percent_of_their_mean_size": 33.0}, "RPBE against r²SCAN+rVV10": {"on_each_member's_sign": {"agree": 4, "disagree": 0}, "on_each_pair's_order": {"agree": 5, "disagree": 1}, "mean_difference": -0.26, "mean_absolute_difference_as_percent_of_the_mean_size": 13.3, "mean_absolute_difference_in_changes_between_members_as_percent_of_their_mean_size": 42.0}, "ωB97M-V on a cluster against r²SCAN+rVV10": {"on_each_member's_sign": {"agree": 3, "disagree": 0}, "on_each_pair's_order": {"agree": 3, "disagree": 0}, "mean_difference": 0.137, "mean_absolute_difference_as_percent_of_the_mean_size": 6.6, "mean_absolute_difference_in_changes_between_members_as_percent_of_their_mean_size": 50.0}}}, {"quantity": "the reaction energy, in eV", "methods_and_checks": ["Plane-wave PAW DFT on slabs in the DFT code, with no zero-point terms. A learned potential proposed the structures, r²SCAN+rVV10 converged them, and any other method is a single point on those. This sort of step missed our check against measurements. Against 6 measured barriers to the desorption of H₂ from Si, Ge and diamond, and of HCl and HBr from Ge, with zero-point terms added and the lowest of our mechanisms for each, r²SCAN+rVV10 was off by 0.33 eV on average (15% of their mean size), and too high in 4. On the same structures the error was 0.34 eV (15%) in HSE06-D3(BJ), 0.43 eV (19%) in rev-vdW-DF2, 0.49 eV (21%) in RPBE. Of 8 differences over 0.3 eV between those cases, r²SCAN+rVV10 had the right sign in 8, and was off by 0.63 eV (39%) on average. Most of the references rest on desorption peaks with an assumed prefactor, and are uncertain by about 15%. The largest misses, on diamond, are each for one mechanism. RPBE has no dispersion term, so can put a state that dispersion binds, as it does a large adsorbed molecule, far too high. The methods' agreement is therefore also counted without it. A value “on a cluster” is a hybrid's on the slab, corrected to the named method on a cluster that is cut from it, and so isn't independent of that hybrid's."], "members": [{"member": "at neighbouring atoms of two dimers in one row (Ge–H and Ge–H)", "r²SCAN+rVV10": 1.72, "HSE06-D3(BJ)": 1.74, "rev-vdW-DF2": 1.26, "RPBE": 1.15, "ωB97M-V on a cluster": 1.86}, {"member": "at the two atoms of one dimer (Ge–H and Ge–H)", "note": "Its own record lists a doubt.", "r²SCAN+rVV10": 1.43, "HSE06-D3(BJ)": 1.43, "rev-vdW-DF2": 1.01, "RPBE": 0.87, "ωB97M-V on a cluster": 1.51}, {"member": "with both atoms from the first of two neighbouring top atoms that aren't dimerised (GeH–H and GeH–H)", "note": "Its own record lists a doubt.", "r²SCAN+rVV10": 0.85, "CCSD(T) on a cluster": 1.07, "HSE06-D3(BJ)": 0.89, "rev-vdW-DF2": 0.53, "RPBE": 0.36, "ωB97M-V": 1.03}, {"member": "with one atom from each of two neighbouring top atoms that aren't dimerised (GeH–H and GeH–H)", "r²SCAN+rVV10": -0.05, "HSE06-D3(BJ)": -0.01, "rev-vdW-DF2": -0.13, "RPBE": -0.35, "ωB97M-V on a cluster": 0.03}], "agreement": {"margin": 0.03, "all methods but RPBE and ωB97M-V on a cluster and CCSD(T) on a cluster": {"on_each_member's_sign": {"agree": 3, "disagree": 0, "too_close_to_tell": 1}, "on_each_pair's_order": {"agree": 6, "disagree": 0}}, "all methods": {"on_each_member's_sign": {"agree": 3, "disagree": 0, "too_close_to_tell": 1}, "on_each_pair's_order": {"agree": 6, "disagree": 0}}, "HSE06-D3(BJ) against r²SCAN+rVV10": {"on_each_member's_sign": {"agree": 3, "disagree": 0, "too_close_to_tell": 1}, "on_each_pair's_order": {"agree": 6, "disagree": 0}, "mean_difference": 0.025, "mean_absolute_difference_as_percent_of_the_mean_size": 2.5, "mean_absolute_difference_in_changes_between_members_as_percent_of_their_mean_size": 2.4}, "rev-vdW-DF2 against r²SCAN+rVV10": {"on_each_member's_sign": {"agree": 4, "disagree": 0}, "on_each_pair's_order": {"agree": 6, "disagree": 0}, "mean_difference": -0.32, "mean_absolute_difference_as_percent_of_the_mean_size": 31.6, "mean_absolute_difference_in_changes_between_members_as_percent_of_their_mean_size": 21.1}, "RPBE against r²SCAN+rVV10": {"on_each_member's_sign": {"agree": 4, "disagree": 0}, "on_each_pair's_order": {"agree": 6, "disagree": 0}, "mean_difference": -0.48, "mean_absolute_difference_as_percent_of_the_mean_size": 47.4, "mean_absolute_difference_in_changes_between_members_as_percent_of_their_mean_size": 14.9}, "ωB97M-V on a cluster against r²SCAN+rVV10": {"on_each_member's_sign": {"agree": 2, "disagree": 0, "too_close_to_tell": 1}, "on_each_pair's_order": {"agree": 3, "disagree": 0}, "mean_difference": 0.1, "mean_absolute_difference_as_percent_of_the_mean_size": 9.4, "mean_absolute_difference_in_changes_between_members_as_percent_of_their_mean_size": 3.4}}}]}